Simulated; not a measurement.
{"formula": "VRuSb", "space_group": "F-43m", "property": "phonon spectrum", "method": {"name": "harmonic phonons by finite displacements in r²SCAN", "program": "The DFT code for the forces and phonopy 4.13 for the interpolation, with our own scripts for the force constants and sums", "known_error": "In our tests of r²SCAN on insulators without moments, the highest optical frequency at Γ, without any longitudinal shift, was typically 1.3% from the measured one (91 crystals) and the entropy at 298 K 1.2% (62), with nine in ten within about 6 and 4%, but one soft polar mode was 30% too low."}, "notes": ["The force constants are from frozen waves at 8 distinct wavevectors, on a superlattice that is at least 16 Å across.", "The LO–TO splitting is from Born charges and ε∞ found by perturbation theory with r²SCAN.", "The optical frequencies at Γ are without the shift of the longitudinal modes.", "The sums over the modes are given whether or not the crystal survives to each temperature, and leave out anharmonicity and thermal expansion.", "An instability between the calculated wavevectors could be missed, as could a weak one to a uniform strain.", "The Debye temperature is that of a Debye spectrum with the same mean frequency, and can lie far from the usual one, which rests on the sound waves.", "The dispersion's lines are in the reciprocal axes of the conventional cell, and run from Γ up to the wave that doubles the primitive cell. A point with * is interpolated, which is least sure for the lowest branches, and can make a real mode imaginary. At ζ = 0 the longitudinal modes have their shift for that direction.", "The values leave out spin–orbit coupling."], "caution": "The crystal's structure or ground state is in some doubt; see the notes after the results.", "values": {"has_imaginary_modes": false, "highest_frequency_cm-1": 305, "optical_frequencies_at_gamma_cm-1": [195, 195, 195, 239, 239, 239], "highest_longitudinal_frequency_at_gamma_cm-1": 305, "frequencies_at_zone_boundary_cm-1": {"X": [79, 79, 146, 226, 226, 245, 245, 250, 263], "L": [97, 97, 179, 203, 203, 214, 235, 235, 284]}, "dispersion_cm-1": {"(ζ, 0, 0)": {"ζ = 0": [0, 0, 0, 195, 195, 206, 239, 239, 305], "ζ = 1/4*": [33, 33, 76, 200, 204, 204, 237, 237, 304], "ζ = 1/2": [58, 58, 138, 191, 223, 223, 233, 233, 299], "ζ = 3/4*": [73, 73, 152, 215, 228, 228, 240, 240, 285], "ζ = 1": [79, 79, 146, 226, 226, 245, 245, 250, 263]}, "(ζ, ζ, 0)": {"ζ = 0": [0, 0, 0, 195, 195, 206, 239, 239, 305], "ζ = 1/4*": [51, 52, 100, 195, 208, 213, 236, 239, 300], "ζ = 1/2": [89, 96, 154, 195, 198, 239, 240, 246, 282], "ζ = 3/4*": [90, 103, 150, 206, 217, 239, 240, 258, 269], "ζ = 1": [79, 79, 146, 226, 226, 245, 245, 250, 263]}, "(ζ, ζ, ζ)": {"ζ = 0": [0, 0, 0, 195, 195, 206, 239, 239, 305], "ζ = 1/8*": [31, 31, 66, 197, 197, 209, 238, 238, 303], "ζ = 1/4": [61, 61, 122, 202, 202, 215, 237, 237, 298], "ζ = 3/8*": [87, 87, 163, 204, 204, 215, 236, 236, 290], "ζ = 1/2": [97, 97, 179, 203, 203, 214, 235, 235, 284]}}, "density_of_states": {"bin_width_cm-1": 20, "percent_of_modes": [0, 0, 2, 5, 11, 5, 1, 8, 1, 8, 13, 22, 13, 5, 6, 1]}, "mean_frequency_cm-1": 192, "mean_frequency_by_element_cm-1": {"V": 221, "Ru": 192, "Sb": 162}, "debye_temperature_of_the_mean_frequency_K": 368, "widest_gap_cm-1": 0, "zero_point_energy_meV_per_atom": 35.7, "vibrational_free_energy_meV_per_atom": {"50 K": 35, "100 K": 32, "200 K": 17, "298 K": -10, "600 K": -132, "1000 K": -354}, "vibrational_entropy_J_per_K_mol_atoms": {"50 K": 2.4, "100 K": 8.8, "200 K": 21.2, "298 K": 30.0, "600 K": 46.7, "1000 K": 59.3}, "isochoric_heat_capacity_J_per_K_mol_atoms": {"50 K": 5.2, "100 K": 13.8, "200 K": 21.1, "298 K": 23.1, "600 K": 24.5, "1000 K": 24.8}, "isochoric_specific_heat_at_298_K_J_per_g_K": 0.253, "mean_on_site_force_constant_N_per_m": {"V": 154, "Ru": 250, "Sb": 222}, "rms_displacement_along_one_axis_at_298_K_Å": {"V": 0.07, "Ru": 0.068, "Sb": 0.07}, "rms_displacement_along_one_axis_at_0_K_Å": {"V": 0.041, "Ru": 0.033, "Sb": 0.033}}, "structure": {"cell": {"a": 6.007}, "sites": [["V", "4a", 0, 0, 0], ["Ru", "4c", 0.25, 0.25, 0.25], ["Sb", "4b", 0.5, 0.5, 0.5]], "relaxed_in": "r²SCAN", "starting_structure": "a calculated one from the Materials Project"}, "ground_state": {"method": "r²SCAN", "program": "dft", "energy_above_hull_meV_per_atom": 14, "magnetic_order": "none"}, "notes_on_the_results": {"notes": ["The zone's boundary is listed only where a wave doubles the cell. The softest mode there has 52% of its kinetic energy on Sb and 40% on Ru, and moves the atoms mostly across the wavevector.", "The spectrum has no gap wider than 6 cm⁻¹.", "The remaining notes are on the crystal's structure and ground state.", "In r²SCAN, a gap as narrow as this crystal's is often half the real one, or less."]}, "run_times": {"this_property": ["r²SCAN single point, 3 runs (3 atoms, 1,024 k-points): 8 to 24 s each on 4 vCPUs (AMD EPYC), summing to 55 s.", "r²SCAN single point, 21 runs: from 12 s (6 atoms, 512 k-points) to 37 s (12 atoms, 256 k-points) on 16 vCPUs (AMD EPYC), summing to 8.2 min.", "r²SCAN DFPT permittivity and Born charges with their ground state (3 atoms, 432 k-points, further k-points of its own for the field's response): 13 s on 4 vCPUs (AMD EPYC).", "phonopy, phonon spectrum and thermal properties from given force constants (3 atoms): 2 s on 4 vCPUs (AMD EPYC).", "phonopy, phonon density of states from given force constants (3 atoms): 2 s on 4 vCPUs (AMD EPYC).", "phonopy, phonon dispersion from given force constants (3 atoms): 2 s on 4 vCPUs (AMD EPYC).", "Together these used 2.3 vCPU-hours."]}}